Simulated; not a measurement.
{"formula": "CsLiHgS2", "space_group": "Cmme", "property": "point defect", "of": {"defect": "Li vacancy"}, "method": {"name": "HSE06 supercell at one k-point, with the atoms held where r²SCAN+rVV10 left them after a search in PBEsol, and corrected for its size", "program": "VASP 6.6.1, with our DFT code for the band gap and the permittivities, and pydefect 0.10.1 for the correction"}, "notes": ["Charges from +3 to −1 were calculated, in a supercell of 50 atoms whose images lie 9.9 Å apart. There, at one mean-value k-point, away from Γ, VASP relaxed 16 defect structures with PBEsol, and then, with r²SCAN+rVV10, the best at each charge that the defect held. A relaxation stops, often at its first step in the second functional, once it is predicted to gain under 4 meV more in the first or 8 meV in the second, and that gain is counted. One that runs out of steps may have up to 50 meV left. The size correction (after Kumagai and Oba) uses a static permittivity of 7.2 to 9.1 by axis.", "The remaining notes are on the crystal's structure and ground state.", "The gap in r²SCAN+rVV10 is typically 20 to 30% too narrow, by our tests.", "With spin–orbit coupling a gap in r²SCAN+rVV10 is usually too narrow, so it needn't be nearer the real one than the gap without."], "caution": "Some of these results are doubtful; see the notes after them.", "values": {"stable_charges": null, "transition_levels": null}, "structure": {"cell": {"a": 6.146, "b": 14.265, "c": 6.137}, "sites": [["Cs", "4g", 0, 0.25, 0.26], ["Li", "4a", 0.25, 0, 0], ["Hg", "4d", 0, 0, 0.5], ["S", "8m", 0, 0.1057, 0.7886]], "relaxed_in": "r²SCAN+rVV10", "starting_structure": "a guess, made by putting other elements into another crystal's structure, and relaxing or resizing it with learned potentials"}, "ground_state": {"method": "r²SCAN+rVV10", "program": "our DFT code", "energy_above_hull_meV_per_atom": 0, "magnetic_order": "none"}, "notes_on_the_results": {"notes": ["VASP then ran HSE06 on six of the defect's structures and on the perfect cell, with the atoms held. Those are the states that were stable in r²SCAN or might become so, and the hybrid hasn't tested any other charge. The valence-band top is the perfect cell's highest level, moved by r²SCAN's step from its k-point to the true top, and the gap of 3.5 eV is HSE06's by our DFT code. These values leave out spin–orbit coupling, which narrows the ground state's gap by 0.20 eV.", "Its levels in HSE06 aren't settled, since not every run finished soundly.", "Counting from the valence-band top, the study from r²SCAN+rVV10's energies, in the same gap, has (+3/+1) at 0.05 eV; (+1/−1) at 0.90 eV.", "These further numbers aren't settled. By HSE06's own states, at +3, +2, +1, 0 and −1, (+3/+1) lies 0.19 eV above the valence-band top, the metastable (0/−1) lies 0.57 eV above the valence-band top and (+1/−1) lies 1.03 eV above the valence-band top.", "The remaining notes are on the crystal's structure and ground state.", "Learned potentials relaxed some other structures of this formula and put them higher, and DFT didn't calculate them, so one may still be lower."], "on_the_method": {"known_error": "This sort of defect wasn't checked systematically, but donors' levels deeper than 0.1 eV were 0.3 eV from measured ones on average, and anion vacancies' 0.5 eV."}}, "run_times": {"this_property": ["Our DFT code, r²SCAN single point, 2 runs (10 atoms): 8 s (36 k-points) and 15 s (144 k-points) on 4 vCPUs (Intel Xeon).", "Our DFT code, r²SCAN single point with band energies, 4 runs (10 atoms): from 5 s (90 k-points, bands at 4 k-points) to 22 s (36 k-points, bands at 64 k-points) on 4 vCPUs, summing to 54 s.", "Our DFT code, HSE06 single point with band energies (10 atoms, 36 k-points, bands at 4 k-points): 46 s on 16 vCPUs (AMD EPYC).", "Our DFT code, r²SCAN DFPT Γ-point phonons, permittivity and Born charges with their ground state (10 atoms, 36 k-points, further k-points of its own for the field's response): 15 s on 16 vCPUs (AMD EPYC).", "pydefect, finite-size charge corrections, 26 runs: 1 to 5 s each on 4 vCPUs, summing to 56 s.", "Its runs, timed or not, include those on the perfect crystal, and the semilocal search for the defect's structures."]}}